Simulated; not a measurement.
{"formula": "TbVB4", "space_group": "Pbam", "property": "surface energy and work function", "of": {"face": "(1 0 0)", "termination": "B (out of TbVB2), with B at 0.47 Å, TbVB (out of TbVB2) at 1.45 Å and B at 2.04 Å beneath it as cut"}, "method": {"name": "r²SCAN on a slab", "program": "our DFT code", "known_error": "In our r²SCAN tests, work functions were 0.2 eV too low on average and up to 0.7 (37 faces of 16 crystals), and five elements' mean surface energies within 21% of measurement; compounds' are untested."}, "notes": ["The surface stress is rough: in our test on one face of a metal, it went from 0.8 to 1.9 N/m with the mesh and the thickness.", "The cut isn't flat, but goes round some atoms.", "The cut breaks 49.8 Tb–B (2.63 to 2.77 Å), 14.9 Tb–V (3.10 to 3.13 Å), 10.0 B–B (1.81 to 1.84 Å) and 5.0 Tb–Tb (3.78 Å) bonds per nm², for the two new faces together.", "The slab is bare and stoichiometric. A learned potential (PET-OMat) chose its cut and starting positions, from which r²SCAN relaxed it. A reconstruction may have been missed, and no other thickness was tried.", "The remaining notes are on the crystal's structure and ground state.", "Tb is calculated as trivalent, with its 4f electrons held in the core, so their moment and levels are left out. Its PAW file is pslibrary's, regenerated with an added f projector that was set by agreement with VASP."], "values": {"surface_energy_J_per_m2": 2.95, "work_function_eV": 4.36, "tensile_surface_stress_averaged_over_directions_N_per_m": 0.4, "outer_atoms_move_out_from_slab_middle_A": {"B": -0.26}}, "structure": {"cell": {"a": 6.011, "b": 11.636, "c": 3.45}, "sites": [["Tb", "4g", 0.1238, 0.1515, 0], ["V", "4g", 0.1264, 0.4175, 0], ["B", "4h", 0.0235, 0.6915, 0.5], ["B", "4h", 0.1143, 0.5471, 0.5], ["B", "4h", 0.1368, 0.9674, 0.5], ["B", "4h", 0.2153, 0.8148, 0.5]], "relaxed_in": "r²SCAN", "starting_structure": "a calculated one from the Materials Project", "slab": {"atoms": 48, "thickness_A": 12.0, "surface_cell": {"a": 3.45, "b": 11.64, "gamma": 90.0}}}, "ground_state": {"method": "r²SCAN", "program": "our DFT code", "energy_above_hull_meV_per_atom": 0, "magnetic_order_without_4f_moments": "none"}, "run_times": {"this_property": ["The learned potential PET-OMat, first guess at the structure, which DFT may not use (24 atoms): 9 s on 4 vCPUs (AMD EPYC).", "The learned potential PET-OMat, screening and relaxations of candidate slabs, 4 runs: from 83 s (at most 112 atoms, 1 face) to 3.9 min (at most 112 atoms, 12 faces) on 16 vCPUs, summing to 8.8 min.", "Our DFT code, r²SCAN relaxation in a fixed cell, 3 runs (cell with vacuum, 6 steps): from 24 s (24 atoms, 66 k-points) to 81 s (120 atoms, 12 k-points) on 16 vCPUs (AMD EPYC), summing to 2.7 min.", "Our DFT code, r²SCAN single point, 6 runs: from 21 s (24 atoms, 880 k-points) to 2.1 min (120 atoms, 30 k-points, cell with vacuum) on 16 vCPUs (AMD EPYC), summing to 4.9 min.", "Together these used 4.4 vCPU-hours.", "These runs were for 3 cuts of its faces together."]}}